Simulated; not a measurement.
{"formula": "ScPd2Al", "space_group": "P6_3/mmc", "property": "relaxed structure and formation energy", "method": {"name": "r²SCAN", "program": "dft", "known_error": "On alloys and other crystals with few anions or none in our tests, it missed measured formation enthalpies by 0.05 eV per atom and volumes by 1.5% on average. Its competing phases and elements may have used any of our builds. Put on one zero, their energies agreed within 0.13 meV per atom in nine of ten, but about one magnetic run in fifty ended in another state."}, "notes": ["A learned potential took the relaxation's first steps, and DFT finished it. No distortion of lower symmetry was looked for, except any that an order of spins or orbitals brings, so the crystal may be unstable against one.", "The hull is built from a list of measured and predicted phases of these elements, in the same method. Most of those were relaxed by a learned potential and then loosely by DFT, which in a few left the potential's cell as it was.", "In our tests the cohesive energies of 22 transition metals missed by 0.4 eV per atom on average, and a compound carries its elements' errors in proportion.", "The states at the Fermi level are averaged over about 0.1 eV.", "The formation energy is relative to hcp Sc (ferromagnetic in r²SCAN, unlike the real metal; the moments lower that metal by about 40 meV per Sc atom), fcc Pd (ferromagnetic in r²SCAN, unlike the real metal; the moments lower that metal by about 10 meV per Pd atom) and fcc Al."], "structure": {"cell": {"a": 4.262, "c": 8.634}, "sites": [["Sc", "2c", "1/3", "2/3", 0.25], ["Pd", "4f", "1/3", "2/3", 0.585], ["Al", "2a", 0, 0, 0]], "relaxed_in": "r²SCAN", "before_relaxation": {"source": "a calculated one from the Alexandria database", "space_group": "P6_3/mmc", "cell": {"a": 4.292, "c": 8.683}, "sites": [["Sc", "2c", "1/3", "2/3", 0.25], ["Pd", "4f", "1/3", "2/3", 0.5855], ["Al", "2a", 0, 0, 0]]}}, "values": {"formation_energy_eV_per_atom": -0.924, "energy_above_hull_meV_per_atom": 41, "cohesive_energy_eV_per_atom": 4.88, "band_gap_eV": 0.0, "states_at_fermi_level_per_eV_per_atom": 0.68, "unenhanced_sommerfeld_coefficient_mJ_per_K2_per_mol_of_atoms": 1.59, "density_g_per_cm3": 6.96, "volume_Å3_per_atom": 16.98, "magnetic_order": "none", "dimensions_of_bonding": 3, "is_polar": false, "nearest_neighbours_Å": {"Pd–Al": 2.57, "Sc–Pd": 2.84}, "neighbours": {"Sc": "8 Pd (6 at 2.84 and 2 at 2.89 Å) and 6 Al at 3.27 Å", "Pd": "3 Al at 2.57 Å, 4 Sc (3 at 2.84 and 1 at 2.89 Å) and 4 Pd (1 at 2.85 and 3 at 2.86 Å)", "Al": "6 Pd at 2.57 Å and 6 Sc at 3.27 Å"}, "lowest_mixture_of_other_formulas": [{"formula": "Sc2Pd3Al", "space_group": "P-3m1", "share_of_atoms": 0.75, "formation_energy_eV_per_atom": -0.931, "structure_is_from": "Alexandria"}, {"formula": "PdAl", "space_group": "P2_13", "share_of_atoms": 0.25, "formation_energy_eV_per_atom": -0.926, "structure_is_from": "the Materials Project"}], "energy_above_that_mixture_meV_per_atom": 7}, "notes_on_the_results": {"notes": ["The crystal lies 41 meV per atom above another structure of this formula, one from the Materials Project in space group Fm-3m. That structure has a formation energy of −0.965 eV per atom and 15.9 Å³ per atom, and is listed with 4 atoms in its primitive cell. On its own mesh of k-points, that structure's gap is zero in r²SCAN. The Materials Project or the COD lists a sample in that space group.", "The relaxed crystal is itself among the listed phases, one built by analogy with a form of YPd₂Al.", "No lower state came from starting with parallel or opposed spins."]}, "run_times": {"relaxation_and_ground_state": ["The learned potential PET-MAD, first guess at the structure, which DFT may not use (8 atoms): 13 s on 4 vCPUs (Intel Xeon).", "r²SCAN single point, 8 runs: from 5 s (8 atoms, 256 k-points, light settings) to 24 s (16 atoms, 128 k-points, spin-polarised, light settings) on 4 vCPUs, summing to 93 s.", "r²SCAN single point, 2 runs (16 atoms, 128 k-points, spin-polarised, light settings): 10 to 12 s each on 16 vCPUs (AMD EPYC).", "r²SCAN relaxation (8 atoms, 405 k-points, 5 steps): 13 s on 4 vCPUs (Intel Xeon).", "r²SCAN single point with band energies (8 atoms, 405 k-points, bands at 158 k-points): 14 s on 4 vCPUs (Intel Xeon).", "Together these used 15 vCPU-minutes."]}}